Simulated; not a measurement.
{"formula": "Rb2Bi(ClO4)5", "space_group": "P-1", "property": "effective masses", "method": {"name": "r²SCAN without spin–orbit coupling or phonons, as the bare bands' conductivity masses, averaged over each edge's carriers at 300 K", "program": "The DFT code and BoltzTraP2 26.3.1"}, "notes": ["A carrier's mass is the harmonic mean over directions.", "The distance to the next band is the least at one k-point, among the states within 0.1 eV of the edge.", "A density-of-states mass gives the effective density of states at 300 K, and can lie under the conductivity mass where a band isn't parabolic.", "Spin–orbit coupling on its heavy atoms can change the masses markedly.", "Values are capped at 50 mₑ. A heavier mass is only rough, and the interpolation's noise can make it far too light.", "Coordinates of k are in the reciprocal axes of the conventional cell.", "The remaining notes are on the crystal's structure and ground state.", "With spin–orbit coupling a gap in r²SCAN is usually too narrow, so it needn't be nearer the real one than the gap without."], "caution": "Some of these results are doubtful; see the notes after them.", "values": {"electron_mass_mₑ": 40, "electron_masses_by_direction_mₑ": {"at 10° from [110]": 22, "at 9° from [1−10]": "over 50", "at 9° from the normal to the ab plane": "over 50"}, "electron_density_of_states_mass_mₑ": 13, "effective_density_of_conduction_states_at_300_K_per_cm3": 1.2e+21, "conduction_bottom_at": "zone-boundary point k = (0.5, 0, 0)", "distance_to_the_next_conduction_band_eV": 0.0, "hole_mass_mₑ": "over 50", "hole_masses_by_direction_mₑ": {"at 24° from the normal to the bc plane": "over 50", "at 10° from b": "over 50", "normal to the ab plane": "over 50"}, "hole_density_of_states_mass_mₑ": 23, "effective_density_of_valence_states_at_300_K_per_cm3": 2.8e+21, "valence_top_at": "zone-boundary point k = (0.5, 0, 0)", "distance_to_the_next_valence_band_eV": 0.03}, "structure": {"cell": {"a": 8.044, "b": 10.397, "c": 11.652, "alpha": 94.92, "beta": 110.3, "gamma": 104.35}, "sites": [["Rb", "2i", 0.0674, 0.3861, 0.2912], ["Rb", "2i", 0.408, 0.0344, 0.2646], ["Bi", "2i", 0.244, 0.2808, 0.7812], ["Cl", "2i", 0.0502, 0.7067, 0.0834], ["Cl", "2i", 0.1304, 0.8015, 0.4545], ["Cl", "2i", 0.2079, 0.9668, 0.8701], ["Cl", "2i", 0.4058, 0.3043, 0.5649], ["Cl", "2i", 0.487, 0.3969, 0.1417], ["O", "2i", -0.0025, 0.1894, 0.8439], ["O", "2i", 0.0133, 0.1294, 0.5987], ["O", "2i", 0.0171, 0.9176, 0.7874], ["O", "2i", 0.0285, 0.2868, 0.0452], ["O", "2i", 0.0324, 0.4224, 0.8924], ["O", "2i", 0.0581, 0.6679, 0.3749], ["O", "2i", 0.152, 0.7914, 0.5801], ["O", "2i", 0.2297, 0.0179, 0.9934], ["O", "2i", 0.2476, 0.7424, 0.1294], ["O", "2i", 0.285, 0.3831, 0.5811], ["O", "2i", 0.3018, 0.877, 0.4496], ["O", "2i", 0.3036, 0.0825, 0.8204], ["O", "2i", 0.3029, 0.8678, 0.8665], ["O", "2i", 0.3118, 0.5605, 0.8185], ["O", "2i", 0.3246, 0.2237, 0.4422], ["O", "2i", 0.4059, 0.3186, 0.0153], ["O", "2i", 0.4142, 0.2138, 0.6577], ["O", "2i", 0.4129, 0.6096, 0.4102], ["O", "2i", 0.4307, 0.3157, 0.2224], ["O", "2i", 0.4279, 0.5183, 0.1433]], "relaxed_in": "r²SCAN", "starting_structure": "a calculated one from the Materials Project"}, "ground_state": {"method": "r²SCAN", "program": "dft", "energy_above_hull_meV_per_atom": 132, "magnetic_order": "none"}, "notes_on_the_results": {"notes": ["Electrons, whose edge lies at the zone-boundary point k = (0.5, 0, 0): 21.9 mₑ at 10° from [110], 50 at 9° from [1−10] and 110 at 9° from the normal to the ab plane, with a harmonic mean of 40.1. Their density-of-states mass, with all bands and valleys, is 13.2 mₑ. At the edge's own wavevector, the next band lies 0.07 eV higher. Among the states within 0.1 eV of the edge, that vertical distance falls to zero.", "Holes, whose edge lies at the zone-boundary point k = (0.5, 0, 0): 210 mₑ at 24° from the normal to the bc plane, 720 at 10° from b and 2400 normal to the ab plane, with a harmonic mean of 460. Their density-of-states mass, with all bands and valleys, is 23.4 mₑ. At the edge's own wavevector, the next band lies 0.03 eV lower. Among the states within 0.1 eV of the edge, that vertical distance is no smaller.", "The remaining notes are on the crystal's structure and ground state.", "The ground state's band edges weren't searched for again with spin–orbit coupling, so its gap with that may be too wide.", "Without spin–orbit coupling, a wide gap in r²SCAN of an oxide of Bi is typically within about 10% of the measured edge of absorption."], "on_the_method": {"known_error": "We have no test on bands as narrow as its electrons' and holes', whose masses depend strongly on the functional, and whose real carriers often hop as small polarons."}}, "run_times": {"this_property": ["r²SCAN single point with band energies, 4 runs (56 atoms, 12 k-points): from 26 s (bands at 67 k-points) to 2.6 min (bands at 320 k-points) on 16 vCPUs (AMD EPYC), summing to 5.5 min.", "BoltzTraP2, band interpolation and Boltzmann transport (56 atoms, 25 bands, 66 irreducible k-points): 5 s on 4 vCPUs (Intel Xeon).", "Together these used 89 vCPU-minutes."]}}